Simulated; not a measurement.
{"formula": "MgAgAu2", "space_group": "Fm-3m", "property": "Mössbauer parameters", "of": {"nucleus": "197Au"}, "method": {"name": "r²SCAN", "program": "dft", "known_error": "In our tests on ten salts, and no alloy, its splittings missed the measured ones by 0.4 mm/s on average, and by as much where they were small."}, "notes": ["The parameters are for atoms at rest. They are calculated with harder PAW data than usual. Velocities are for the γ ray of 77.3 keV.", "The line was fitted to shifts from −1.47 to +2.45 mm/s, so one outside that range may be further off.", "The values leave out spin–orbit coupling."], "values": {"sites": {"Au": {"isomer_shift_mm_per_s": null, "quadrupole_splitting_mm_per_s": 0}}}, "structure": {"cell": {"a": 6.539}, "sites": [["Mg", "4a", 0, 0, 0], ["Ag", "4b", 0.5, 0.5, 0.5], ["Au", "8c", 0.25, 0.25, 0.25]], "relaxed_in": "r²SCAN", "starting_structure": "a calculated one from the Alexandria database"}, "ground_state": {"method": "r²SCAN", "program": "dft", "energy_above_hull_meV_per_atom": 22, "magnetic_order": "none"}, "notes_on_the_results": {"notes": ["At Au the isomer shift comes out as +2.60 mm/s.", "By Löwdin's projections, Au's d orbitals hold 9.83 electrons. These counts move charge from anions to cations, so they compare only between sites with like neighbours, and to about 0.03 electron.", "The isomer shift is against a source in Pt, from the density at the nucleus by a straight line that is fitted to the measured shifts of 12 sites. It misses those by nearly a fifth of their range, so the shift isn't given as a value.", "The remaining notes are on the crystal's structure and ground state.", "Another structure of this formula, one from Alexandria in space group Pmmn, lies 20 meV per atom below the crystal."]}, "run_times": {"this_property": ["r²SCAN single point with electric field gradients, 2 runs (4 atoms, 800 eV cutoff): 28 s (18×18×18 k-mesh) and 58 s (24×24×24 k-mesh) on 4 vCPUs (Intel Xeon).", "r²SCAN single point (4 atoms, 15×15×15 k-mesh): 21 s on 4 vCPUs (Intel Xeon).", "Together these used 7.1 vCPU-minutes."]}}